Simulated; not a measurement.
{"formula": "Mo3PdN", "space_group": "Pm-3m", "property": "Bader charges", "method": {"name": "r²SCAN, with Bader's analysis of the density", "program": "our DFT code", "known_error": "In our tests on over 100 crystals, our DFT code's and VASP's mean charges of an element differed by 0.01 e in the median, and by about 0.3 e at most, in perchlorates, where our DFT code's match a calculation with all the electrons."}, "notes": ["A Bader charge is not an oxidation state: in a salt it's usually smaller, and in an alloy it also counts how the atoms share the space.", "Our own script averages the atoms' charges, and gives any maximum of the density on a bond between two like atoms of a non-metal or metalloid to those atoms.", "Electrons between the atoms, as in an electride, count as an atom's unless the density has a maximum there."], "structure": {"cell": {"a": 4.082}, "sites": [["Mo", "3c", 0, 0.5, 0.5], ["Pd", "1a", 0, 0, 0], ["N", "1b", 0.5, 0.5, 0.5]], "relaxed_in": "r²SCAN", "starting_structure": "a calculated one from the Open Quantum Materials Database"}, "values": {"mean_charges_e": {"Mo": 0.84, "Pd": -0.85, "N": -1.66}, "mean_basin_volumes_Å3": {"Mo": 14.1, "Pd": 17.9, "N": 8.0}}, "ground_state": {"method": "r²SCAN", "program": "our DFT code", "energy_above_hull_meV_per_atom": 113, "magnetic_order": "none"}, "run_times": {"this_property": ["Our DFT code, r²SCAN single point with Bader charges (5 atoms, 1,372 k-points): 10 s on 4 vCPUs (Intel Xeon)."]}}